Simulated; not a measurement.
{"formula": "W2CoNi6", "space_group": "C2/m", "property": "Bader charges", "method": {"name": "r²SCAN, with Bader's analysis of the density", "program": "our DFT code", "known_error": "In our tests on over 100 crystals, our DFT code's and VASP's mean charges of an element differed by 0.01 e in the median, and by about 0.3 e at most, in perchlorates, where our DFT code's match a calculation with all the electrons."}, "notes": ["Sites are numbered by element in the order of the structure's list, and are given only where an element's atoms differ by 0.05 e or more.", "A Bader charge is not an oxidation state: in a salt it's usually smaller, and in an alloy it also counts how the atoms share the space.", "Our own script averages the atoms' charges, and gives any maximum of the density on a bond between two like atoms of a non-metal or metalloid to those atoms.", "Electrons between the atoms, as in an electride, count as an atom's unless the density has a maximum there.", "The values leave out spin–orbit coupling.", "The remaining notes are on the crystal's structure and ground state.", "r²SCAN puts the magnetic metals Cr, Fe and Co too low in energy beside many of their compounds, so one that has been made can seem unstable, most of all where that element is among its competing phases.", "r²SCAN can give a metal moments that are too large, or that the real one lacks, and can choose the wrong order."], "structure": {"cell": {"a": 10.824, "b": 3.551, "c": 5.723, "beta": 109.01}, "sites": [["W", "4i", 0.4397, 0, 0.6785], ["Co", "2a", 0, 0, 0], ["Ni", "4i", 0.1088, 0, 0.669], ["Ni", "4i", 0.223, 0, 0.3331], ["Ni", "4i", 0.3329, 0, 0.0009]], "relaxed_in": "r²SCAN", "starting_structure": "a calculated one from the Alexandria database"}, "values": {"mean_charges_e": {"W": 0.74, "Co": -0.2, "Ni": -0.22}, "charges_of_unlike_sites_e": {"Ni1": -0.24, "Ni2": -0.24, "Ni3": -0.17}, "mean_basin_volumes_Å3": {"W": 13.5, "Co": 10.7, "Ni": 11.1}}, "ground_state": {"method": "r²SCAN", "program": "our DFT code", "energy_above_hull_meV_per_atom": 97, "magnetic_order": "antiferromagnetic"}, "run_times": {"this_property": ["Our DFT code, r²SCAN single point with Bader charges (36 atoms, 256 k-points, spin-polarised): 38 min on 16 vCPUs (AMD EPYC)."]}}